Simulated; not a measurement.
{"formula": "Ca3Pd6Bi5", "space_group": "Immm", "property": "optical response and colour of a metal", "method": {"name": "r²SCAN", "program": "dft", "known_error": "In our tests on 21 metals, its reflectance near 633 nm missed the measured one by 4 percentage points in the median, but by 19 to 28 in copper, TiN and AuAl₂, and in an earlier test by 38 in VN."}, "notes": ["The spectrum is that of independent particles, without local fields or spin–orbit coupling. The free electrons' damping isn't calculated, but taken as 0.1 eV. The transitions between bands are smeared by 0.1 eV, and their lifetimes, which would smooth peaks and dips, are left out.", "A reflectance is a flat surface's at normal incidence, and the colour is that of its mirror reflection in daylight. They and ε are means over polarisations. The film is free-standing and has that mean ε, and the sunlight is AM1.5G. The sphere is far smaller than the wavelength, and a value for a range is a mean over photon energy.", "The lowest plasmon is taken as the first energy at which ε₁ rises through zero with an ε₂ under 2, or under 5 if that zero is sharp. The strongest peak of energy loss can lie far higher. Over 8 eV ε₁ often grazes zero, so the plasmon can be many eV wide, and another zero could have counted. Its energy hasn't been tested against measurement."], "structure": {"cell": {"a": 4.783, "b": 10.232, "c": 13.065}, "sites": [["Ca", "2a", 0, 0, 0], ["Ca", "4i", 0, 0, 0.3042], ["Pd", "4h", 0, 0.1563, 0.5], ["Pd", "8l", 0, 0.2755, 0.1196], ["Bi", "2d", 0.5, 0, 0.5], ["Bi", "8l", 0, 0.3429, 0.3338]], "relaxed_in": "r²SCAN", "starting_structure": "a calculated one from the Alexandria database"}, "values": {"unscreened_plasma_energy_of_free_electrons_eV": 3.5, "least_unscreened_plasma_energy_over_polarisations_eV": 3.16, "polarisation_of_plasmon_and_onset": "along a", "lowest_plasmon_eV": 11.99, "interband_onset_eV": null, "reflectance_percent": {"450 nm": 44, "550 nm": 43, "633 nm": 54, "650 nm": 56}, "permittivity_at_633_nm": {"ε1": -4.6, "ε2": 12}, "interband_ε2": {"0.5 eV": 48, "0.75 eV": 39, "1 eV": 35, "1.25 eV": 28, "1.5 eV": 22, "2 eV": 11, "3 eV": 11, "5 eV": 6.7}, "plasmonic_quality_−ε1/ε2_at_633_nm": 0.4, "colour_CIELAB": {"L*": 73, "a*": 6, "b*": 1, "C*": 7}, "sunlight_absorbed_by_an_opaque_piece_percent": 44, "daylight_through_a_10_nm_film_percent": 39, "width_of_hyperbolic_range_eV": 0.0, "absorption_of_a_small_sphere_in_water_um2_per_um3": {"400 to 700 nm": 20, "700 to 1350 nm": 6.0}, "mean_interband_ε2_from_800_to_2500_nm": 34}, "ground_state": {"method": "r²SCAN", "program": "dft", "energy_above_hull_meV_per_atom": 26, "magnetic_order": "none"}, "notes_on_the_results": {"notes": ["The free electrons' plasma energy is 3.50 eV (3.9 along a, 3.4 along b and 3.2 along c). The plasmon is given for light polarised along a, where the crystal conducts best. That polarisation's ε₁ first rises through zero at 2.03 eV, but with an ε₂ of 9.0 that is too damped to count as a plasmon. The lowest zero that is sharp, or has little loss, is the plasmon at 11.99 eV.", "For light polarised along a, the ε₂ of the transitions between bands is already over 1 at 0.3 eV, the lowest energy that is looked at, so no onset is given. A clear window, in which it stays under 1 just above the plasmon, is looked for only where the plasmon lies under 5 eV.", "At 633 nm, by axis, ε is −1.1 + 9.3i along a, −8.9 + 13i along b and −3.8 + 12i along c. Depending on the polarisation, it reflects 44% along a, 64% along b and 53% along c, a contrast of 20 points.", "The absorption of a small sphere of it in water has no strong, clear peak between 0.5 and 5 eV, but rises to 66 μm² per μm³ by 5 eV. The sphere's plasmon needs ε₁ near −3.5 and a small ε₂.", "From 2.04 eV to 3.63 eV, ε₁ is negative for one polarisation and positive for another, and that is the widest of several such stretches. But to count as hyperbolic it has to be larger in size than ε₂ in both, and no such range is 0.05 eV wide. Within that stretch it comes nearest at 2.24 eV, where ε is 2.8 + 7.8i along a, −4.3 + 12i along b and 0.64 + 11i along c."]}, "run_times": {"this_property": ["r²SCAN single point with independent-particle optics (14 atoms, 288 k-points, 144-point k-mesh for the optics, 243 bands, k·p interpolation between the k-points): 77 s on 16 vCPUs (AMD EPYC)."]}}